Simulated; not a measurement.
{"formula": "Cu6AmO8Cl", "space_group": "Fm-3m", "property": "magnetic ground state among collinear orders", "method": {"name": "r²SCAN", "program": "dft", "known_error": "On compounds of Ce, Yb and the actinides in our tests, it told rightly whether a magnet has a net moment or is an antiferromagnet in 29 of 41, and gave moments to 30 of 43 that have no magnetic order."}, "notes": ["The moments are spins alone, and a site's is that within a sphere whose radius is about 0.4 of its atom's shortest bond.", "The values with spin–orbit coupling rest on a further run, with no atom moved and the spins started along c. All the others leave it out.", "The polarisation is averaged over about 0.1 eV.", "Nearly all the compounds of Am from which the hull is built are copies of like elements' compounds, so a missing competing phase is likelier than usual.", "A partly filled 5f shell has several states in r²SCAN, and a calculation can end in one that is up to 0.1 eV per atom above the lowest, with another gap and another ranking of the magnetic orders. In our tests against measurement, r²SCAN bound trivalent americium too weakly, by about 0.8 eV for each Am atom, and tetravalent by 0.4. So it can make americium divalent where it really isn't.", "The moments on americium are the spins alone, without the orbital moment. In trivalent americium, the usual kind, the orbital moment cancels the spin, so americium may really have no moment.", "The fillings of the 5f orbitals in these states weren't compared, so some of the difference between them may not be a coupling of the spins.", "Without a U, r²SCAN can turn an insulating oxide or halide with moments into a metal.", "r²SCAN can give a metal moments that are too large, or that the real one lacks, and can choose the wrong order."], "caution": "Some of these results are doubtful; see the notes after them.", "values": {"magnetic_order": "ferrimagnetic", "kind_of_order_is_decided_in_this_method": true, "net_moment_μB_per_formula_unit": 6.0, "magnetisation_T": 0.35, "site_moments_μB": {"Cu": {"from": -0.55, "to": 0.58}, "Am": 4.66, "O": [0.16, -0.01, -0.13]}, "spin_polarisation_at_fermi_level_percent": 91, "whole_band_gap_of_the_insulating_spin_eV": 0.38, "with_spin_orbit": {"sizes_of_spin_moments_μB": {"Cu": {"from": 0.26, "to": 0.58}, "Am": 4.45, "O": {"from": 0.0, "to": 0.16}}, "net_spin_moment_μB_per_formula_unit": 5.83}, "without_it_on_the_same_k_points": {"sizes_of_spin_moments_μB": {"Cu": {"from": 0.26, "to": 0.58}, "Am": 4.66, "O": {"from": 0.01, "to": 0.16}}, "net_spin_moment_μB_per_formula_unit": 6.0}, "list_of_orders": [{"order": "spins opposed in 2/3 of the Cu–Cu pairs at 3.27 Å, 2/3 of the Am–Cu pairs at 3.27 Å and none of the Cu–Cu pairs at 4.63 Å", "energy_meV_per_magnetic_atom": -102}, {"order": "the ground state's order (spins opposed in half of the Cu–Cu pairs at 3.27 Å, 1/3 of the Am–Cu pairs at 3.27 Å and 2/3 of the Cu–Cu pairs at 4.63 Å)", "energy_meV_per_magnetic_atom": -93}, {"order": "spins opposed in 2/3 of the Cu–Cu pairs at 3.27 Å, 1/3 of the Am–Cu pairs at 3.27 Å and none of the Cu–Cu pairs at 4.63 Å", "energy_meV_per_magnetic_atom": -80}, {"order": "parallel spins", "energy_meV_per_magnetic_atom": 0}, {"order": "Am opposed to Cu (spins opposed in none of the Cu–Cu pairs at 3.27 Å, all of the Am–Cu pairs at 3.27 Å and none of the Cu–Cu pairs at 4.63 Å)", "energy_meV_per_magnetic_atom": 2.4}]}, "structure": {"cell": {"a": 9.247}, "sites": [["Cu", "24d", 0, 0.25, 0.25], ["Am", "4a", 0, 0, 0], ["Cl", "4b", 0.5, 0.5, 0.5], ["O", "32f", 0.1441, 0.1441, 0.1441]], "relaxed_in": "r²SCAN", "starting_structure": "a guess, made by putting other elements into another crystal's structure, with its cell estimated from like compounds, by learned potentials and a fit to DFT's volumes"}, "ground_state": {"method": "r²SCAN", "program": "dft", "energy_above_hull_meV_per_atom": 0}, "notes_on_the_results": {"notes": ["By their coarse meshes of k-points, the list's energies can be several meV off.", "Spins are opposed in 2/3 of the Am–Cu pairs at 3.27 Å and in 2/3 of the Cu–Cu pairs at 3.27 Å.", "This is the lowest state found from 14 collinear starts. The list's distances and energies, per magnetic atom, are from rougher runs with fewer k-points, on the structure relaxed from parallel spins. With the two compared states relaxed and with the full k-points, this state lies 117 meV per magnetic atom below parallel spins. The order that is lowest in the list ends 19.7 meV per magnetic atom above this one. The list leaves out further states, from −79 up. The atoms that count as magnetic here are half of the Cu and all of the Am.", "In its magnetic order, a distortion strains the crystal by up to 1.8% and shifts atoms by up to 0.06 Å, which is averaged out in the structure that is given. Before that averaging, Am has 8 O (2 at 2.24 and 6 at 2.33 Å); half of Cu has 4 O (2 at 1.93 and 2 at 1.94 Å), 1/3 has 4 O (2 at 1.91 and 2 at 1.92 Å) and 1/6 has 4 O at 1.89 Å.", "It is a half-metal, with its gap in the minority spin. The polarisation's average reaches an edge of that gap, so the polarisation isn't a half-metal's 100% in the other spin, and the crystal may only be near one. r²SCAN puts the filled 5f levels of americium too high and the empty ones too low, which can close a gap, and then makes its magnetic order and spin polarisation unreliable."]}}